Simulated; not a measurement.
{"step": "N(CH3)2* → CH3NCH2* + H*", "face": "Ir(111)", "about": "Part of a network of reactions for the thermal atomic layer deposition of Ir on itself. The slab was cut from the crystal at rev-vdW-DF2's lattice (a = 3.859 Å), and is 11.1 Å thick, with its lowest 67% of atoms held. In rev-vdW-DF2's tests of this slab with Cl, CO and an adatom, a finer k-mesh than the energies' moved an energy of adsorption by up to 0.02 eV (1.0%), a wider cell (where the site was the same) by 0.05 eV (2.3%), and more held layers by 0.06 eV (2.9%), where the percentages are of those energies' mean size.", "method": "Plane-wave PAW DFT in our DFT code. rev-vdW-DF2 made the structures and vibrations, from starts that learned potentials proposed, and r²SCAN+rVV10, optB88-vdW and RPBE are single points on those structures. optB88-vdW is close kin to rev-vdW-DF2, so their agreement shows little, and RPBE has no dispersion, so it binds large fragments too weakly. A star marks what is adsorbed. Each fragment is alone in its cell on a clean face, where a film that grows is crowded and rough. Energies are electronic, with no zero-point energy unless they say so. The slab is Ir96, with its lowest 64 atoms held, in a cell of 1.03 nm² by 27.5 Å, with a dipole correction. Its k-mesh is 2×2 shifted for structures and 3×3 shifted for energies, which are extrapolated from a Gaussian smearing of 0.2 eV. Each energy had a search for lower electronic states. rev-vdW-DF2's also tested for a magnet, and the other methods have spin only where it found one. Wavenumbers are with the slab held still, so by the reduced mass the stretch of a bond to one of its atoms is too low, by up to about half where that atom is much the lighter. Reactants and products are each at their lowest found, and apart, from runs that aren't among those timed here. Atoms count as bonded within 1.22 times the sum of their covalent radii plus 0.1 Å, and hollows of different stacking aren't told apart.", "search": "The learned potential PET-MAD began 18 scans and 40 guesses with the bonds half made, and refined the lowest, which it also tried at 24 other places. Another learned potential climbed from 32 copies of the lowest tops. DFT tried 2 of the lowest paths, and a lower one may exist. Moves between sites and conformers are taken to be faster than the step. One calculator jumped between all these structures, which is the likely cause of any warning on its trajectory's energy.", "known_errors": ["Against 15 barriers of small molecules on Ru, Rh, Ir and NiAl, derived from measurements (three are those of functionals that match molecular beams, one of them RPBE), the mean absolute error was 0.41 eV (46% of the mean size) in rev-vdW-DF2, 0.50 (55%) in r²SCAN+rVV10, 0.35 (39%) in optB88-vdW and 0.16 (18%) in RPBE. On average rev-vdW-DF2 put the 7 from the gas 0.56 eV (77%) too low, the 5 splittings on the surface 0.29 eV (31%) too low and the 3 recombinations 0.28 eV (22%) too high. In rev-vdW-DF2, 29 differences between them of over 0.2 eV (0.87 on average) were 58% off, and 86% had the right sign. So rev-vdW-DF2 missed our pass mark (0.2 eV and 25%, with differences under 50% off and 85% right in sign). RPBE met it. Trends between faces are barely tested. No measured case had a halogen, a precursor or a large ligand, or was on Mo or a silicide.", "A random 162 steps were searched again on PET-MAD alone, about three times as hard and from another seed. In rev-vdW-DF2 its top was over 0.1 eV lower (about 14% of a typical barrier) in 24, and that much higher in 11. Only 10 of the lower ones were converged saddles that lead to the products, and those were at most 0.5 eV lower.", "As a test of the program alone, VASP made r²SCAN+rVV10 single points on the same structures for 1099 steps of smaller fragments without spin. Its barriers differed from our DFT code's by a mean 0.004 eV (0.6% of their mean size), and by at most 0.03."], "outcome": "The top is a saddle that was converged on DFT's forces, with a negative curvature along its mode. DFT relaxations from its two sides gave the structures before and after it. Those could stop at 0.05 eV/Å, so either may be a shelf and no true minimum.", "top_above_the_reactants_eV": {"rev-vdW-DF2": 0.39, "r²SCAN+rVV10": 0.35, "optB88-vdW": 0.48, "RPBE": 0.46, "range": "0.13 eV, 31% of their mean size (0.13 eV without RPBE)"}, "reaction_energy_eV": {"rev-vdW-DF2": -0.54, "r²SCAN+rVV10": -0.6, "optB88-vdW": -0.48, "RPBE": -0.46, "range": "0.14 eV, 27% of their mean size (0.12 eV without RPBE)", "signs": "agree"}, "rates": {"about": "By transition-state theory, at kT/h over the highest in free energy of the top and the two sides, with no tunnelling, diffusion or count of equivalent paths. Where two fragments meet, a constant is per site, and is to be multiplied by both coverages. The adsorbate's atoms vibrate harmonically on a rigid slab, with imaginary modes and those under 50 cm⁻¹ raised to that, which understates the entropy of what is loosely bound.", "°C": [200, 300, 400], "forward": {"rev-vdW-DF2_zero_point_change_to_the_top_eV": -0.11, "rev-vdW-DF2_prefactor_over_the_top_at_300_°C_per_s": "5.2e+12", "log10_rate_constant_per_s": {"rev-vdW-DF2": [9.7, 10.3, 10.7], "r²SCAN+rVV10": [10.1, 10.6, 10.9], "optB88-vdW": [8.7, 9.5, 10.0], "RPBE": [8.9, 9.6, 10.1], "range": [1.4, 1.1, 0.9], "range_without_RPBE": [1.4, 1.1, 0.9]}}, "backward": {"rev-vdW-DF2_zero_point_change_to_the_top_eV": -0.01, "rev-vdW-DF2_prefactor_over_the_top_at_300_°C_per_s": "1.0e+13", "log10_rate_constant_per_s": {"rev-vdW-DF2": [3.3, 5.0, 6.2], "r²SCAN+rVV10": [3.0, 4.7, 6.0], "optB88-vdW": [2.9, 4.7, 5.9], "RPBE": [3.4, 5.1, 6.3], "range": [0.5, 0.4, 0.4], "range_without_RPBE": [0.4, 0.3, 0.3]}}}, "in_rev-vdW-DF2": {"apart": {"N(CH3)2*": "N to 2 Ir", "CH3NCH2*": "C to 1 Ir; N to 2 Ir", "H*": "H to 1 Ir"}, "along_the_path": {"before": {"eV_against_the_top_on_the_structures_mesh": -0.39, "parting_C1–H4_Å": 1.11, "bonded": "N to 2 Ir"}, "top": {"eV_against_the_top_on_the_structures_mesh": 0.0, "parting_C1–H4_Å": 1.4, "bonded": "C to 1 Ir; H to 1 Ir; N to 2 Ir"}, "after": {"eV_against_the_top_on_the_structures_mesh": -0.74, "parting_C1–H4_Å": 2.61, "bonded": "C to 1 Ir; H to 3 Ir; N to 2 Ir"}}, "at_the_top": {"bonds_to_the_slab_Å": {"C1–Ir(s)": [2.28], "H4–Ir(s)": [1.65], "N5–Ir(s)": [2.11, 2.12]}, "own_bonds_Å": {"C1–H2": 1.11, "C1–H3": 1.1, "C1–H4": 1.4, "C1–N5": 1.46, "N5–C6": 1.48, "C6–H7": 1.1, "C6–H8": 1.1, "C6–H9": 1.1}, "bader_charge_e": -0.13, "bader_charges_e": {"C1": 0.21, "H2": 0.05, "H3": 0.06, "H4": 0.06, "N5": -0.9, "C6": 0.3, "H7": 0.04, "H8": 0.03, "H9": 0.03}, "work_function_eV": {"clean": 5.75, "with_it": 4.68}, "d_band_centre_of_the_bonded_atoms_when_clean_eV": -2.13, "largest_move_of_a_slab_atom_Å": 0.11, "wavenumbers_cm-1": "632i 140 178 200 227 244 311 404 446 739 864 911 1038 1077 1133 1177 1223 1377 1403 1404 1419 2013 2888 2902 2974 2985 2996", "structure_Å": "C1 0.00 0.00 2.20; H2 0.81 -0.13 2.95; H3 -0.97 -0.26 2.64; H4 0.49 -1.18 1.65; N5 0.03 1.38 1.71; C6 0.03 2.34 2.82; H7 0.04 3.37 2.43; H8 -0.88 2.19 3.43; H9 0.93 2.18 3.44; Ir(s) 0.06 -0.85 0.09; Ir(s) 1.40 1.59 0.10; Ir(s) -1.30 1.60 0.09"}}, "run_times": ["a search for a fragment's poses with the learned potential PET-MAD (105 atoms): 829 s on 16 vCPUs (AMD EPYC).", "a search for a step's saddles with the learned potential PET-MAD (105 atoms): 1,281 s on 16 vCPUs (AMD EPYC).", "rev-vdW-DF2 search for a saddle and its ends in our DFT code, with the learned potential PET-MAD choosing the steps (105 atoms): 1,125 s on 16 vCPUs (Intel Xeon).", "rev-vdW-DF2 relaxation of a slab in our DFT code (96 atoms): 58 s on 16 vCPUs (AMD EPYC).", "rev-vdW-DF2 single point on a slab in our DFT code, with a search for lower electronic states, 3 runs (96 to 105 atoms): 30 to 657 s each on 16 vCPUs (AMD EPYC).", "r²SCAN+rVV10 single point on a slab in our DFT code, with a search for lower electronic states, 2 runs (96 to 105 atoms): 206 to 321 s each on 16 vCPUs (AMD EPYC).", "optB88-vdW single point on a slab in our DFT code, with a search for lower electronic states, 2 runs (96 to 105 atoms): 52 to 100 s each on 16 vCPUs (AMD EPYC).", "RPBE single point on a slab in our DFT code, with a search for lower electronic states, 2 runs (96 to 105 atoms): 39 to 77 s each on 16 vCPUs (AMD EPYC).", "searches for saddles and their ends with a learned potential, and not DFT (105 atoms): 15 s on one shared H100.", "rev-vdW-DF2 force constants of an adsorbate by finite differences in our DFT code, 2 runs (105 atoms): 672 to 689 s each on 16 vCPUs (AMD EPYC)."]}